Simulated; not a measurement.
{"formula": "Y4Sb2TeSe", "space_group": "P2/m", "property": "optical response and colour of a metal", "method": {"name": "r²SCAN+rVV10", "program": "dft", "known_error": "In our tests on 21 metals, its reflectance near 633 nm missed the measured one by 4 percentage points in the median, but by 19 to 28 in copper, TiN and AuAl₂, and in an earlier test by 38 in VN."}, "notes": ["The spectrum is that of independent particles, without local fields or spin–orbit coupling. The free electrons' damping isn't calculated, but taken as 0.1 eV. The transitions between bands are smeared by 0.1 eV, and their lifetimes, which would smooth peaks and dips, are left out.", "A reflectance is a flat surface's at normal incidence, and the colour is that of its mirror reflection in daylight. They and ε are means over polarisations. The film is free-standing and has that mean ε, and the sunlight is AM1.5G. The sphere is far smaller than the wavelength, and a value for a range is a mean over photon energy.", "The lowest plasmon is taken as the first energy at which ε₁ rises through zero with an ε₂ under 2, or under 5 if that zero is sharp. The strongest peak of energy loss can lie far higher."], "structure": {"cell": {"a": 7.408, "b": 4.299, "c": 7.448, "beta": 109.47}, "sites": [["Y", "2m", 0.2464, 0, 0.7404], ["Y", "2n", 0.2523, 0.5, 0.2585], ["Sb", "1a", 0, 0, 0], ["Sb", "1f", 0, 0.5, 0.5], ["Te", "1e", 0.5, 0.5, 0], ["Se", "1g", 0.5, 0, 0.5]], "relaxed_in": "r²SCAN+rVV10", "starting_structure": "a calculated one from the Alexandria database"}, "values": {"unscreened_plasma_energy_of_free_electrons_eV": 4.27, "least_unscreened_plasma_energy_over_polarisations_eV": 4.12, "polarisation_of_plasmon_and_onset": "none, as they are those of the mean ε", "lowest_plasmon_eV": 1.37, "interband_onset_eV": null, "width_of_clear_window_above_plasmon_eV": 0.0, "reflectance_percent": {"450 nm": 32, "550 nm": 29, "633 nm": 24, "650 nm": 23}, "permittivity_at_633_nm": {"ε1": 6.3, "ε2": 4.3}, "interband_ε2": {"0.5 eV": 6.5, "0.75 eV": 2.3, "1 eV": 1.2, "1.25 eV": 0.95, "1.5 eV": 2.3, "2 eV": 4.3, "3 eV": 8.3, "5 eV": 9.2}, "colour_CIELAB": {"L*": 61, "a*": -4, "b*": -5, "C*": 6}, "sunlight_absorbed_by_an_opaque_piece_percent": 58, "daylight_through_a_10_nm_film_percent": 53, "width_of_hyperbolic_range_eV": 0.0, "absorption_of_a_small_sphere_in_water_um2_per_um3": {"400 to 700 nm": 12, "700 to 1350 nm": 18}, "mean_interband_ε2_from_800_to_2500_nm": 2.1}, "ground_state": {"method": "r²SCAN+rVV10", "program": "dft", "energy_above_hull_meV_per_atom": 26, "magnetic_order": "none"}, "notes_on_the_results": {"notes": ["The free electrons' plasma energy is 4.27 eV (4.4 at 3° from a, 4.3 nearly perpendicular to the ab plane and 4.1 along b). With the transitions between bands, the lowest plasmon lies at 1.37 eV, where the mean ε₁ rises through zero and ε₂, with the free electrons' part, is 2.1. With such a loss a zero counts only if its width is under a fifth of its energy, and this one's width is 0.20 eV, which depends on the assumed damping.", "Up to 8 eV, the mean ε₂ of the transitions between bands has a local peak of 9.3 at 5.1 eV. It is already over 1 at 0.3 eV, the lowest energy that is looked at, so no onset is given. It is over 1 at the plasmon, so no clear window, in which it would stay under 1, opens there.", "Between 0.5 and 5 eV, a small sphere of it in water absorbs with its most prominent peak at 1.24 eV, where its cross-section for each volume is 70 μm² per μm³ and ε is −3.4 + 1.7i for the polarisation that absorbs most. The sphere's plasmon needs ε₁ near −3.5 and a small ε₂.", "From 5.50 eV to 6.34 eV, ε₁ is negative for one polarisation and positive for another. But to count as hyperbolic it has to be larger in size than ε₂ in both, and no such range is 0.05 eV wide. Within that stretch it comes nearest at 6.15 eV, where ε is −0.82 + 7.6i along b and 0.82 + 7.7i nearly perpendicular to the bc plane."]}, "run_times": {"this_property": ["r²SCAN+rVV10 single point with independent-particle optics (8 atoms, 250 k-points, 136 bands, k·p interpolation between the k-points): 44 s on 16 vCPUs (AMD EPYC)."]}}